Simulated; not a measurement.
{"formula": "CdZn4Te4S", "space_group": "Imm2", "property": "point defect", "of": {"defect": "Te vacancy", "site": ["Te", "4d", 0, 0.1009, 0.3018]}, "method": {"name": "DD-RSH-CAM supercell at one k-point, with the atoms held where r²SCAN+rVV10 left them after a search in PBEsol, and corrected for its size", "program": "VASP 6.6.1, with our DFT code for the band gap and the permittivities, and pydefect 0.10.1 for the correction", "known_error": "Seven anion vacancies' levels were 0.2 eV from measured ones on average."}, "notes": ["Charges from +2 to −4 were calculated, in a supercell of 50 atoms whose images lie 10.5 Å apart. There, at one mean-value k-point, away from Γ, VASP relaxed 20 defect structures with PBEsol, and then, with r²SCAN+rVV10, the best at each charge that the defect held. A relaxation stops, often at its first step in the second functional, once it is predicted to gain under 4 meV more in the first or 8 meV in the second, and that gain is counted. One that runs out of steps may have up to 50 meV left. The size correction (after Kumagai and Oba) uses a static permittivity of 10.2 to 10.3 by axis. Of two sites it is on the one that is lowest at a charge of +2, by 0.02 eV in PBEsol. Its other charges were started only there, and on another site its levels may differ.", "Only the nearest neighbours are listed, so longer bonds may be left out.", "The remaining notes are on the crystal's structure and ground state.", "The gap in r²SCAN+rVV10 is typically 20 to 30% too narrow, by our tests.", "With spin–orbit coupling a gap in r²SCAN+rVV10 is usually too narrow, so it needn't be nearer the real one than the gap without."], "structure": {"cell": {"a": 4.276, "b": 21.19, "c": 6.039}, "sites": [["Cd", "2a", 0, 0, 0], ["Zn", "4d", 0, 0.2031, 0.0543], ["Zn", "4d", 0, 0.4078, 0.0528], ["Te", "4d", 0, 0.1009, 0.3018], ["Te", "4d", 0, 0.3045, 0.3023], ["S", "2b", 0, 0.5, 0.2638]], "relaxed_in": "r²SCAN+rVV10", "starting_structure": "a calculated one, made by putting other elements into a structure from the Materials Project or the Crystallography Open Database and relaxing it with the learned potential PET-OMat"}, "values": {"host_band_gap_eV": 2.43, "stable_charges": [2, 0, -2], "transition_levels": [{"charges": "+2/0", "above_valence_band_eV": 0.94, "below_conduction_band_eV": 1.49}, {"charges": "0/-2", "above_valence_band_eV": 1.86, "below_conduction_band_eV": 0.57}]}, "ground_state": {"method": "r²SCAN+rVV10", "program": "our DFT code", "energy_above_hull_meV_per_atom": 28, "magnetic_order": "none"}, "notes_on_the_results": {"notes": ["VASP then ran DD-RSH-CAM on five of the defect's structures and on the perfect cell, with the atoms held. Those are the states that were stable in r²SCAN or might become so, and the hybrid hasn't tested any other charge. The valence-band top is the perfect cell's highest level, moved by r²SCAN's step from its k-point to the true top, and the gap of 2.4 eV is DD-RSH-CAM's by our DFT code. These values leave out spin–orbit coupling, which narrows the ground state's gap by 0.20 eV. DD-RSH-CAM's share of exact exchange falls from 100% at short range to 14% at long range, which is the inverse of the crystal's electronic permittivity, and is half way between at 0.4 Å.", "As the Fermi level rises through the gap, the defect's charge goes from +2 to 0, then −2. (+2/0) lies 0.94 eV above the valence-band top and 1.49 eV below the conduction-band bottom. It takes more than one electron at once (negative U), and there the charge +1 lies 0.36 eV higher. (0/−2) lies 1.86 eV above the valence-band top and 0.57 eV below the conduction-band bottom. It takes more than one electron at once (negative U), and there the charge −1 lies 0.36 eV higher.", "Counting from the valence-band top, the study from r²SCAN+rVV10's energies, in HSE06's gap of 2.0 eV, has (+2/0) at 0.70 eV; (0/−2) at 1.52 eV. That puts (+2/0) 1.31 eV and (0/−2) 0.49 eV below HSE06's conduction-band bottom.", "At a charge of +2, its 3 nearest Zn (at first 2.63 Å away) move about 0.55 Å outwards, and its nearest Cd (at first 2.81 Å away) moves about 0.5 Å outwards. At a charge of 0, one Cd atom nearby moves 1.0 Å towards the site, and then has 1 Zn at 2.66 Å, 2 S at 2.86 Å and 1 Te at 3.01 Å. At a charge of −2, its 3 nearest Zn (at first 2.63 Å away) move about 0.55 Å inwards, and its nearest Cd (at first 2.81 Å away) moves about 0.8 Å inwards."]}, "run_times": {"this_property": ["Our DFT code, r²SCAN DFPT permittivity and Born charges with their ground state (10 atoms, 64 k-points, 432-point k-mesh for the density and further k-points of its own for the field's response): 1.8 min on 16 vCPUs (AMD EPYC).", "Our DFT code, RPA@r²SCAN dielectric matrix at one q-point with its ground state (10 atoms, 9 k-points, 1,141 empty bands, 150 eV screening cutoff): 83 s on 16 vCPUs (AMD EPYC).", "Our DFT code, DD-RSH-CAM single point (10 atoms, 48 k-points): 98 s on 16 vCPUs (AMD EPYC).", "Our DFT code, DD-RSH-CAM's screened stand-in single point with band energies (10 atoms, 48 k-points, bands at 1 k-point): 2.8 min on 16 vCPUs (AMD EPYC).", "Our DFT code, r²SCAN single point (10 atoms, 36 k-points): 5 s on 4 vCPUs (AMD EPYC 9R45).", "Our DFT code, r²SCAN single point (10 atoms, 200 k-points): 8 s on 16 vCPUs (Intel Xeon).", "Our DFT code, r²SCAN single point with band energies, 3 runs (10 atoms): from 15 s (36 k-points, bands at 4 k-points) to 32 s (36 k-points, bands at 60 k-points) on 4 vCPUs (Intel Xeon), summing to 68 s.", "Our DFT code, HSE06 single point with band energies (10 atoms, 48 k-points, bands at 1 k-point): 57 s on 16 vCPUs (AMD EPYC).", "Our DFT code, r²SCAN DFPT Γ-point phonons, permittivity and Born charges with their ground state (10 atoms, 64 k-points, 432-point k-mesh for the density and further k-points of its own for the field's response): 7 s on one H100 GPU.", "pydefect, finite-size charge corrections, 27 runs: 2 to 4 s each on 4 vCPUs, summing to 63 s.", "Its runs, timed or not, include those on the perfect crystal, and the semilocal search for the defect's structures."]}}